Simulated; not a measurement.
{"formula": "In12Sn3Sb", "space_group": "P4/mmm", "property": "Mössbauer parameters", "of": {"nucleus": "119Sn"}, "method": {"name": "r²SCAN", "program": "dft", "known_error": "In our tests its isomer shifts missed 27 measured ones by 0.12 mm/s on average, and its splittings were typically a quarter off, and too large for tin(II)."}, "notes": ["The parameters are for atoms at rest. Velocities are for the γ ray of 23.87 keV. The splitting has the sign of eQVzz, for the excited level's tabulated quadrupole moment Q of −132 mb (Stone, IAEA, INDC(NDS)-0833, 2021). A site's number counts its element's sites in the structure's order.", "The isomer shift is against CaSnO₃ or SnO₂, from the density at the nucleus by a straight line that is fitted to the measured shifts of 27 sites. How well it ranks similar crystals hasn't been tested.", "Spin–orbit coupling is left out, which can move the gradients at and beside In, Sn and Sb. In our tests it moved some heavy elements' by next to nothing, and Bi's in Bi₂Se₃ by over half.", "The remaining notes are on the crystal's structure and ground state.", "r²SCAN puts grey tin, the reference for Sn, about 0.1 eV per atom too far below white tin, the metal (against the real difference in Mehl et al., arXiv:2010.07168). So a metal's formation energy can be about 0.1 eV too high for each Sn atom, as our fit to measured intermetallics also finds, with a wide scatter. That changes its energy above the hull only where elemental Sn is a competing phase."], "caution": "The crystal's structure or ground state is in some doubt; see the notes after the results.", "structure": {"cell": {"a": 4.437, "c": 21.874}, "sites": [["In", "1a", 0, 0, 0], ["In", "1b", 0, 0, 0.5], ["In", "2g", 0, 0, 0.2382], ["In", "4i", 0, 0.5, 0.1227], ["In", "4i", 0, 0.5, 0.3723], ["Sn", "1c", 0.5, 0.5, 0], ["Sn", "2h", 0.5, 0.5, 0.2567], ["Sb", "1d", 0.5, 0.5, 0.5]], "relaxed_in": "r²SCAN", "starting_structure": "a calculated one from the Alexandria database"}, "values": {"sites": {"Sn1": {"isomer_shift_mm_per_s": 2.8, "quadrupole_splitting_mm_per_s": -0.61, "Vzz_1e21_V_per_m2": 7.33, "asymmetry": 0, "Vzz_axis": "along c"}, "Sn2": {"isomer_shift_mm_per_s": 2.76, "quadrupole_splitting_mm_per_s": -0.49, "Vzz_1e21_V_per_m2": 5.95, "asymmetry": 0, "Vzz_axis": "along c"}}, "mean_isomer_shift_mm_per_s": 2.77}, "ground_state": {"method": "r²SCAN", "program": "dft", "energy_above_hull_meV_per_atom": 88, "magnetic_order": "none"}, "notes_on_the_results": {"notes": ["At Sn1, a coarser mesh of k-points changes the quadrupole splitting by 0.08 mm/s.", "By Löwdin's projections, Sn1's valence shell holds 1.55 s and 2.30 p electrons, of which the p orbital along the axis of Vzz holds 0.71 electrons, and the two across it 0.80 each on average; Sn2's valence shell holds 1.55 s and 2.32 p electrons, of which the p orbital along the axis of Vzz holds 0.72 electrons, and the two across it 0.80 each on average. These counts move charge from anions to cations, so they compare only between sites with like neighbours, and to about 0.03 electron. In our tests an imbalance of under 0.2 electron followed the gradient poorly. In a few test crystals an s electron was worth about +3.6 mm/s of shift, and a p electron −0.4.", "The remaining notes are on the crystal's structure and ground state.", "The crystal's relaxation moved far from the starting structure."]}, "run_times": {"this_property": ["r²SCAN single point with electric field gradients, 2 runs (16 atoms): 12 s (400 k-points) and 19 s (256 k-points) on 16 vCPUs.", "r²SCAN single point (16 atoms, 512 k-points): 49 s on 16 vCPUs (Intel Xeon).", "Together these used 21 vCPU-minutes."]}}